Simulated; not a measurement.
{"formula": "Ag2PdO2", "space_group": "Immm", "property": "relaxed structure and ground state", "method": {"name": "r²SCAN+D4", "program": "dft", "in_general": "The crystal is relaxed with density functional theory in a plane-wave PAW code, using r²SCAN+D4, with spin. That is r²SCAN, a meta-GGA functional, with the D4 correction for dispersion forces. DFT starts from a learned potential's guess (PET-MAD or PET-OMat) where that lies near the starting structure, and from the starting structure too where the guess goes far. A few collinear magnetic orders are tried wherever a moment survives, and the relaxation keeps the starting symmetry unless such an order lowers it. All this is at 0 K, for perfectly ordered crystals, without zero-point energy, spin–orbit coupling or a Hubbard U. D4 adds an attraction between pairs of atoms, whose strength goes by their elements, their numbers of neighbours and their estimated charges, and a term for triples. For many elements the pairs' strength can change abruptly with the number of neighbours, which put steps of up to 40 meV per atom in the energies of their measured crystals as we scaled the cells. Such steps turned up with Be, Na, Mg, K, Ca, Cr, Mn, Fe, Co, Ni, Rb, Sr, Tc, Ru, Pd, In, Sn, Cs, Ba, Eu, Re, Os, Tl and Pb, though seldom with some of them. Smaller ones, of up to about 7 meV per atom, also turned up with some of the other elements, most often Mo and W."}, "notes": ["The dispersion term of r²SCAN+D4 can change abruptly with an atom's number of neighbours. As we scaled measured crystals' cells, this put steps of up to 23 meV per atom in the energies of some with Pd. We didn't check this crystal or its elements' references for such a step. One could make its cell and energy wrong."], "values": {"volume_Å3_per_atom": 13.42, "density_g_per_cm3": 8.76, "formation_energy_eV_per_atom": -0.344, "band_gap_eV": 0.29, "least_direct_gap_eV": 1.15, "magnetic_order": "none"}, "structure": {"cell": {"a": 2.996, "b": 4.546, "c": 9.856}, "sites": [["Ag", "4i", 0, 0, 0.3577], ["Pd", "2a", 0, 0, 0], ["O", "4j", 0.5, 0, 0.1405]], "relaxed_in": "r²SCAN+D4", "starting_structure": "a measured one from the Crystallography Open Database", "before_relaxation": {"space_group": "Immm", "cell": {"a": 3.008, "b": 4.555, "c": 9.898}, "sites": [["Ag", "4i", 0, 0, 0.3576], ["Pd", "2a", 0, 0, 0], ["O", "4j", 0.5, 0, 0.1373]]}}, "measured": ["Measured at an unlisted temperature: a = 3.008 Å, b = 4.555 Å and c = 9.898 Å (Schreyer and Jansen, Solid State Sciences, 2001; COD 1509691). The relaxed volume is 1.0% smaller. In the measured cell, the relaxed fractional coordinates put every atom within 0.04 Å of its measured place."], "notes_on_the_results": {"notes": ["Relaxed Ag₂PdO₂: space group Immm, 5 atoms in the primitive cell, 13.42 Å³ per atom, 8.76 g/cm³", "Neighbours: Ag has 4 O (2 at 2.27 and 2 at 2.61 Å, the nearest two 179° apart), 3 Ag (1 at 2.81 and 2 at 3.00 Å) and 4 Pd at 3.06 Å. Pd has 4 O at 2.04 Å, 2 Pd at 3.00 Å and 8 Ag at 3.06 Å. O has 2 Pd at 2.04 Å (94° apart) and 4 Ag (2 at 2.27 and 2 at 2.61 Å).", "Formation energy: −0.344 eV per atom, from fcc Ag (space group Fm-3m), fcc Pd (space group Fm-3m, ferromagnetic in r²SCAN+D4, unlike the real metal; the moments lower it by about 10 meV per atom) and O₂ molecules.", "Magnetism: no moments survive from a start with parallel spins.", "Band gap (r²SCAN+D4): 0.29 eV, indirect, from the zone-boundary point k = (0.5, 0.5, 0.5) to Γ. The least direct gap is 1.15 eV, at Γ. Here k is in the reciprocal axes of the conventional cell."]}, "run_times": {"this_calculation": ["r²SCAN+D4 single point, 4 runs (5 atoms): from 2 s (200 k-points, light settings) to 7 s (135 k-points, spin-polarised) on 4 vCPUs (AMD EPYC), summing to 20 s.", "r²SCAN+D4 relaxation, 2 runs (5 atoms): 9 s (588 k-points, 2 steps) and 31 s (320 k-points, 10 steps) on 4 vCPUs (AMD EPYC).", "r²SCAN+D4 single point with band energies, 2 runs (5 atoms, 432 k-points): 4 s (bands at 21 k-points) and 10 s (bands at 307 k-points) on 4 vCPUs (AMD EPYC).", "Together these used 4.9 vCPU-minutes."]}}